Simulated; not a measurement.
{"formula": "Cd2(BO3)(OH)·H2O", "space_group": "P1", "property": "relaxed structure and formation energy", "method": {"name": "r²SCAN", "program": "dft", "known_error": "On oxides and halides in our tests, it missed measured formation enthalpies by 0.07 eV per atom and volumes by 1% on average. Its competing phases and elements may have used any of our builds. Put on one zero, their energies agreed within 0.13 meV per atom in nine of ten, but about one magnetic run in fifty ended in another state."}, "notes": ["The hull is built from a list of measured and predicted phases of these elements, in the same method. Most of those were relaxed by a learned potential and then loosely by DFT, which in a few left the potential's cell as it was.", "The formation energy leaves out zero-point energy, which matters with so much hydrogen.", "A label such as Cd1 counts that element's sites, in the structure's order.", "The formation energy is relative to hcp Cd, H₂ molecules, α-rhombohedral B and O₂ molecules.", "Our list of phases has no other structure of this formula, so none was compared.", "The gap of an oxide of Zn, Cd, In or tetravalent Sn in r²SCAN is often half the real one."], "values": {"formation_energy_eV_per_atom": -1.473, "energy_above_hull_meV_per_atom": 46, "cohesive_energy_eV_per_atom": 4.16, "band_gap_eV": 2.39, "gap_is_direct": false, "least_direct_gap_eV": 3.02, "density_g_per_cm3": 4.52, "volume_Å3_per_atom": 10.65, "magnetic_order": "none", "dimensions_of_bonding": 3, "is_polar": true, "nearest_neighbours_Å": {"H–O": 0.97, "B–O": 1.36, "Cd–O": 2.18}, "neighbours": {"Cd1": "5 O at 2.18 to 2.50 Å [1 more O at 2.96 Å]", "Cd2": "6 O (5 at 2.20 to 2.35 and 1 at 2.84 Å) [1 more O at 3.40 Å]", "H1": "1 O at 0.97 Å, facing 1 O at 2.43 Å (O–H···O 162°)", "H2": "1 O at 0.99 Å, facing 1 O at 1.80 Å (O–H···O 175°)", "H3": "1 O at 1.02 Å, facing 1 O at 1.60 Å (O–H···O 162°)", "B": "3 O (1 at 1.36, 1 at 1.39 and 1 at 1.40 Å)", "O1 and O4": "1 B at 1.36 to 1.40 Å and 2 Cd at 2.18 to 2.31 Å", "O2": "1 H at 0.97 Å and 2 Cd at 2.20 and 2.25 Å (Cd–O–Cd 127°)", "O3": "2 H at 0.99 and 1.02 Å (101° apart) and 2 Cd at 2.35 and 2.50 Å (Cd–O–Cd 122°)", "O5": "1 B at 1.39 Å and 3 Cd (1 at 2.20, 1 at 2.21 and 1 at 2.84 Å)"}, "shortest_distances_of_other_pairs_Å": {"Cd–B": 2.84, "Cd–Cd": 3.49}, "lowest_mixture_of_other_formulas": [{"formula": "CdBO2(OH)", "space_group": "P2_1/c", "share_of_atoms": 0.545, "formation_energy_eV_per_atom": -1.819, "structure_is_by_analogy": true}, {"formula": "Cd(OH)2", "space_group": "Cm", "share_of_atoms": 0.455, "formation_energy_eV_per_atom": -1.159, "structure_is_from": "the Materials Project"}], "energy_above_that_mixture_meV_per_atom": 46}, "structure": {"cell": {"a": 4.855, "b": 5.055, "c": 5.656, "alpha": 74.99, "beta": 77.96, "gamma": 61.41}, "sites": [["Cd", "1a", 0, 0, 0], ["Cd", "1a", 0.3796, 0.4028, 0.5954], ["H", "1a", 0.0328, 0.0057, 0.4719], ["H", "1a", 0.3126, 0.3571, 0.1164], ["H", "1a", 0.3953, 0.0465, 0.2924], ["B", "1a", 0.7455, 0.6543, 0.8078], ["O", "1a", 0.0086, 0.5996, 0.9126], ["O", "1a", 0.1799, 0.8729, 0.3602], ["O", "1a", 0.4671, 0.2136, 0.2344], ["O", "1a", 0.4817, 0.9271, 0.7942], ["O", "1a", 0.7794, 0.4089, 0.7159]], "relaxed_in": "r²SCAN", "before_relaxation": {"source": "a calculated one from the Open Quantum Materials Database", "space_group": "P1", "cell": {"a": 4.77, "b": 4.864, "c": 5.571, "alpha": 76.49, "beta": 78.06, "gamma": 62.24}, "sites": [["Cd", "1a", 0, 0, 0], ["Cd", "1a", 0.3871, 0.3988, 0.5717], ["H", "1a", 0.0453, 0.0454, 0.4764], ["H", "1a", 0.3183, 0.3515, 0.0914], ["H", "1a", 0.3951, 0.0324, 0.2785], ["B", "1a", 0.7592, 0.6384, 0.7904], ["O", "1a", 0.0135, 0.5746, 0.9178], ["O", "1a", 0.1816, 0.8937, 0.3632], ["O", "1a", 0.4813, 0.2089, 0.209], ["O", "1a", 0.4896, 0.9121, 0.7858], ["O", "1a", 0.8146, 0.392, 0.6695]]}}, "notes_on_the_results": {"notes": ["DFT reaches this structure both by itself and after a learned potential has taken the relaxation's first steps. No distortion of lower symmetry was looked for, except any that an order of spins or orbitals brings, so the crystal may be unstable against one.", "Through its 5 O, Cd1 shares an edge with 1 Cd, and corners with 4 Cd (Cd–O–Cd 110 to 127°) and 3 B. Through its 6 O, Cd2 shares edges with 1 Cd and 1 B, and corners with 6 Cd (Cd–O–Cd 110 to 149°) and 2 B. Through its 3 O, B shares an edge with 1 Cd, and corners with 5 Cd.", "No moments survive from a start with parallel spins.", "The band gap is indirect, from a point near k = (0.63, 0.37, 0.04) to Γ. The least direct gap lies at Γ. Here k is in the reciprocal axes of the conventional cell."]}, "run_times": {"relaxation_and_ground_state": ["The learned potential PET-MAD, first guess at the structure, which DFT may not use (11 atoms): 9 s on 4 vCPUs (AMD EPYC).", "r²SCAN single point, 2 runs (11 atoms, 80 k-points, spin-polarised): 29 to 32 s each on 4 vCPUs (Intel Xeon).", "r²SCAN single point (11 atoms, 378 k-points): 17 s on 16 vCPUs (Intel Xeon).", "r²SCAN relaxation (11 atoms, 80 k-points, 6 steps): 15 s on 16 vCPUs (Intel Xeon).", "r²SCAN relaxation (11 atoms, 48 k-points, 7 steps): 29 s on 4 vCPUs (Intel Xeon).", "r²SCAN single point with band energies (11 atoms, 80 k-points, bands at 275 k-points): 17 s on 16 vCPUs (Intel Xeon).", "r²SCAN single point with band energies, 2 runs (11 atoms, 80 k-points): 13 s (bands at 15 k-points) and 19 s (bands at 45 k-points) on 4 vCPUs (Intel Xeon).", "Together these used 22 vCPU-minutes."]}}